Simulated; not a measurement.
{"fragment": "H2", "formula": "H2", "covered_by": "chd*, 2 in the cell, or 1.3 a nm²", "abbreviations": {"chd": "1,3-cyclohexadiene, C6H8"}, "face": "Ru(0001)", "about": "Part of a network of reactions for the thermal atomic layer deposition of Ru on itself. The slab was cut from the crystal at rev-vdW-DF2's lattice (a = 2.711, c = 4.276 Å), and is 6.4 Å thick, with its lowest 50% of atoms held. In rev-vdW-DF2's tests of this slab with Cl, CO and an adatom, a finer k-mesh than the energies' moved an energy of adsorption by up to 0.01 eV (0.5%), a wider cell (where the site was the same) by 0.01 eV (0.6%), and more held layers by 0.07 eV (3.3%), where the percentages are of those energies' mean size.", "method": "Plane-wave PAW DFT in our DFT code. rev-vdW-DF2 made the structures and vibrations, from starts that learned potentials proposed, and r²SCAN+rVV10, optB88-vdW and RPBE are single points on those structures. optB88-vdW is close kin to rev-vdW-DF2, so their agreement shows little. RPBE has no dispersion, so it binds large fragments too weakly, to the slab and to each other. A star marks what is adsorbed. Energies are electronic, with no zero-point energy unless they say so. PET-MAD ran with D3 dispersion. The slab is Ru100, with its lowest 50 atoms held, in a cell of 1.59 nm² by 25 Å, with a dipole correction. Its k-mesh is 2×2 shifted for structures and 3×3 shifted for energies, which are extrapolated from a Gaussian smearing of 0.2 eV. Each energy had a search for lower electronic states. rev-vdW-DF2's also tested for a magnet, and the other methods have spin only where it found one. In a bond or a structure the slab's atoms are marked (s) and the layer's (l), and z is from the slab's highest atom under the layer alone. Atoms count as bonded within 1.22 times the sum of their covalent radii plus 0.1 Å, and hollows of different stacking aren't told apart. Wavenumbers are with the slab held still, so by the reduced mass the stretch of a bond to one of its atoms is too low, by up to about half where that atom is much the lighter. The layer is held still too, so the stretch of a heavy atom's bond to one of its light atoms can be several times too low. The layer's copies are spectators, and whatever the equation names is added to them. Every structure has that same count, which stay whole on the slab but are arranged anew, and its energy is taken against the layer alone, as its own search arranged it, which needn't be the lowest way. What is added can squeeze the spectators into the rest of a small cell, which can cost more than on a wide face at this coverage. Only a metal atom that is added, bare or in a complex, may bond to spectators, and not if one of its ligands is their like. Any other bond to one counts as another species, and so as another step. Whether such a layer would form, or last at a process's temperature, isn't tested here.", "the_layer_alone_in_rev-vdW-DF2": {"copies_by_their_bonds": {"C to 1 Ru (×3); C to 2 Ru; H to 1 Ru": 2}}, "known_errors": ["Against 9 binding energies of H, O and small molecules on Ru, Rh and Ir, derived from measurements, the mean absolute error was 0.33 eV (29% of the mean size) in rev-vdW-DF2, 0.49 (43%) in r²SCAN+rVV10, 0.33 (29%) in optB88-vdW and 0.29 (25%) in RPBE. In rev-vdW-DF2, all of them were too strong. RPBE's error is mostly that of NH₃ and two alkanes, which it binds too weakly or not at all. In rev-vdW-DF2, 7 differences between them of over 0.2 eV (0.61 on average) were 25% off, and 100% had the right sign. So rev-vdW-DF2 missed our pass mark (0.2 eV and 25%, with differences under 50% off and 85% right in sign). Trends between faces are barely tested. No measured case had a halogen, a precursor or a large ligand, or was on Mo or a compound.", "That check is of clean faces. Among spectators only two values were checked, water's binding among O on Ru and CO's barrier to burning among O on Rh (with 0.44 of a layer, against the measured 0.5), and the mean absolute error was 0.18 eV (20% of the mean size) in rev-vdW-DF2, 0.33 (37%) in r²SCAN+rVV10, 0.18 (21%) in optB88-vdW and 0.27 (30%) in RPBE. These are too few for a pass.", "A lower arrangement may exist. A fragment that is no step's reactant has seldom had such a start.", "Of 161 random states and tops on covered faces, a search twice as long from another seed found one lower by over 0.1 eV for 29 (18%), by 1.12 eV at most, and only a higher one for 25. It found one for 1 of the 2 that had none.", "In 14 random cases with no spin in the narrower cells, VASP's r²SCAN+rVV10 gave the saddles' heights over their two ends within 0.008 eV of this program's on average (1.0% of their mean size), and 0.04 eV at worst."], "search": "The learned potential PET-MAD relaxed 56 starts, and then 32 changes to the lowest. The starts brought the free molecule down onto the layer or into a hole in it, or took its poses from the clean face, so a lower form may lie behind a barrier. Some were set aside, as it broke up (3 starts). Another learned potential relaxed the lowest again. DFT relaxed 6 of the proposed structures.", "reaction": "H2(g) → H2*", "its_energy_eV": {"covered": {"rev-vdW-DF2": -0.47, "r²SCAN+rVV10": -0.65, "optB88-vdW": -0.38, "RPBE": -0.26, "range": "0.39 eV, 89% of their mean size (0.27 eV without RPBE)", "signs": "agree"}, "clean": {"rev-vdW-DF2": -0.52, "r²SCAN+rVV10": -0.69, "optB88-vdW": -0.44, "RPBE": -0.28}}, "rise_from_the_clean_face_eV": {"rev-vdW-DF2": 0.06, "r²SCAN+rVV10": 0.04, "optB88-vdW": 0.07, "RPBE": 0.03, "range": "0.04 eV, of values near zero (0.03 eV without RPBE)", "signs": "too near zero to tell"}, "entrance": "PET-MAD pressed the molecule through the layer onto the slab and lifted it off in several ways, and DFT relaxed only the highest point of the lowest one or two, with the height of its centre held and springs that keep its bonds from stretching far, which can raise it. A point whose layer then moved by over 0.8 Å is passed over, so the easiest way in may be lower. It lay 4.7 Å from the slab, and at -0.05 eV against the free molecule in rev-vdW-DF2. So no clear barrier over the gas was seen, but the potential may hide one further in. The layer moved by up to 0.3 Å in that relaxation, so a point further in may lie higher.", "in_rev-vdW-DF2": {"bonded": "H to 1 Ru (×2)", "bonded_on_the_clean_face": "H to 1 Ru (×2)", "bonds_to_the_slab_Å": {"H1–Ru(s)": [1.72], "H2–Ru(s)": [1.72]}, "own_bonds_Å": {"H1–H2": 0.94}, "bader_charge_e": -0.08, "bader_charges_e": {"H1": -0.04, "H2": -0.04}, "work_function_eV": {"the_layer_alone": 4.05, "with_it": 3.94}, "wavenumbers_cm-1": "120 271 320 828 1753 2172", "to_the_nearest_spectators_Å": ["H2–H(l) 3.96", "H2–H(l) 4.76"], "structure_Å": "H1 0.00 0.00 1.61; H2 0.30 0.89 1.62; Ru(s) 0.13 0.48 -0.04; H(l) 0.15 4.85 1.75; H(l) 4.79 2.40 2.04"}, "notes": ["Some of the clean face's values are from a cell of another width."], "doubts": ["Some of these results are doubtful; see the notes after them."], "notes_on_the_results": {"doubts": ["On PET-MAD 9 of 40 starts of H2* on the clean face broke up, so it may split as it lands. Its state is only the lowest that stayed whole."]}, "run_times": ["a search for a fragment's layers with the learned potential PET-MAD (226 atoms): 4,389 s on 16 vCPUs (AMD EPYC).", "anneals by molecular dynamics, and relaxations with a learned potential, and not DFT (128 atoms): 90 s on one shared H100.", "relaxations with a learned potential, and not DFT, 2 runs (128 to 130 atoms): 2 s each on one shared H100.", "rev-vdW-DF2 relaxation of a slab in our DFT code, 11 runs (128 to 130 atoms): 230 to 2,000 s each on 16 vCPUs (AMD EPYC, Intel Xeon).", "rev-vdW-DF2 single point on a slab in our DFT code, with a search for lower electronic states, 4 runs (128 to 130 atoms): 69 to 2,880 s each on 16 vCPUs (AMD EPYC, Intel Xeon).", "a search for a fragment's poses with the learned potential PET-MAD (102 atoms): 235 s on 16 vCPUs (AMD EPYC).", "a search for a fragment's poses among spectators with the learned potential PET-MAD (130 atoms): 654 s on 16 vCPUs (AMD EPYC).", "r²SCAN+rVV10 single point on a slab in our DFT code, with a search for lower electronic states, 3 runs (128 to 130 atoms): 366 to 1,485 s each on 16 vCPUs (AMD EPYC, Intel Xeon).", "optB88-vdW single point on a slab in our DFT code, with a search for lower electronic states, 3 runs (128 to 130 atoms): 99 to 254 s each on 16 vCPUs (AMD EPYC).", "RPBE single point on a slab in our DFT code, with a search for lower electronic states, 3 runs (128 to 130 atoms): 80 to 186 s each on 16 vCPUs (AMD EPYC, Intel Xeon).", "rev-vdW-DF2 force constants of an adsorbate by finite differences in our DFT code (130 atoms): 370 s on 16 vCPUs (AMD EPYC).", "rev-vdW-DF2 relaxation with a molecule's height held in our DFT code, with the learned potential PET-MAD choosing the steps, 2 runs (130 atoms): 236 to 705 s each on 16 vCPUs (Intel Xeon)."]}